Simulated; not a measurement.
{"material": "amorphous Fe₇₇P₂₃", "nominal_atomic_percent": {"Fe": 77.0, "P": 23.0}, "how_its_cells_were_made": "The learned potential PET-OMat-S 1.0 cooled 4 melts of about 100 atoms (starting temperature 1400 to 1600 K) at 15 to 18 K/ps, with its pressure corrected to DFT's, to 45% of their starting temperature, and then to 300 K in a few ps. VASP, in r²SCAN at one k-point, with collinear spin from a ferromagnetic start, then relaxed each glass's atoms and volume at 0 K. So fast a quench leaves more disorder than a real glass has, and the composition may really crystallise or unmix.", "cell": "Number 1 of 4. One cell's values scatter about the glass's.", "atoms_in_the_cell": {"Fe": 75, "P": 22}, "structure": {"method": "A learned potential's quench, relaxed in r²SCAN by VASP.", "cubic_cell_side_angstrom": 10.457, "positions_angstrom": {"Fe": [[3.46, 6.79, 8.65], [8.91, 7.84, 7.31], [1.17, 5.17, 4.2], [10.14, 4.81, 6.93], [6.69, 1.36, 6.78], [9.33, 8.41, 4.87], [3.8, 4.24, 7.98], [3.85, 1.78, 6.01], [7.78, 10.33, 8.38], [6.35, 1.34, 2.83], [7.76, 5.51, 2.09], [8.16, 9.92, 3.25], [3.43, 8.8, 2.63], [5.59, 0.97, 9.47], [1.65, 8.03, 4.14], [8.09, 1.46, 4.85], [7.16, 9.42, 5.69], [5.43, 3.8, 2.38], [0.85, 9.04, 6.29], [0.04, 3.88, 9.45], [7.35, 0.08, 0.91], [7.85, 3.54, 3.48], [1.71, 9.01, 9.16], [5.26, 7.42, 0.04], [5.67, 5.58, 8.85], [7.58, 6.97, 9.86], [1.02, 1.03, 6.55], [2.36, 5.76, 6.3], [4.99, 6.15, 6.59], [3.29, 8.06, 6.66], [9.44, 2.2, 7.37], [0.65, 2.57, 2.95], [9.74, 5.89, 0.7], [5.79, 2.8, 4.73], [3.58, 1.62, 8.39], [2.2, 6.71, 2.04], [0.9, 7.13, 7.8], [6.24, 5.29, 4.55], [10.17, 3.17, 5.07], [9.97, 7.94, 9.63], [1.79, 3.28, 6.65], [3.95, 1.1, 3.2], [3.09, 2.81, 1.61], [7.4, 7.49, 3.59], [1.27, 4.48, 1.49], [8.91, 8.34, 1.43], [1.46, 6.36, 10.19], [3.72, 5.35, 0.29], [7.08, 2.73, 0.86], [5.03, 10.07, 7.0], [2.82, 3.44, 4.15], [10.07, 0.54, 1.54], [5.2, 8.02, 5.02], [1.78, 0.18, 2.58], [9.4, 3.3, 1.19], [4.04, 9.31, 9.02], [2.81, 0.48, 0.32], [5.76, 9.46, 3.25], [9.25, 1.74, 9.79], [1.11, 1.4, 8.93], [10.28, 0.61, 4.35], [8.8, 5.65, 4.84], [7.89, 4.33, 9.57], [7.61, 5.56, 7.3], [10.18, 9.95, 8.22], [3.54, 6.44, 4.34], [2.43, 3.38, 9.8], [1.03, 8.61, 1.13], [6.02, 3.61, 7.33], [10.16, 6.86, 2.95], [5.23, 6.49, 2.54], [3.27, 9.86, 4.92], [4.95, 9.78, 0.98], [5.05, 3.3, 9.97], [6.05, 7.9, 7.74]], "P": [[0.99, 2.15, 0.67], [9.15, 10.33, 6.26], [5.57, 0.5, 4.92], [8.52, 1.63, 2.55], [6.19, 9.27, 9.49], [6.09, 5.21, 0.58], [9.8, 4.63, 2.94], [9.29, 9.93, 10.24], [3.13, 8.12, 0.32], [10.39, 9.21, 3.02], [0.27, 6.79, 5.58], [1.74, 5.01, 8.35], [9.4, 5.93, 8.8], [6.7, 8.22, 1.57], [2.69, 10.2, 7.33], [4.95, 1.62, 1.09], [3.38, 4.91, 2.58], [1.97, 1.44, 4.52], [7.25, 2.25, 8.86], [4.24, 4.22, 5.71], [7.89, 3.64, 5.84], [7.2, 7.14, 5.8]]}}, "density": {"method": "The volume that VASP's r²SCAN gave after the learned potential's quench.", "known_error": "Against 31 measured amorphous metals it was 3% high on average, and its root-mean-square error in a change was 9%.", "g_per_cm3": 7.07}}